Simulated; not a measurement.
{"formula": "CaZn2F6", "space_group": "C2/m", "property": "dielectric response", "method": {"name": "r²SCAN perturbation theory, at 0 K", "program": "dft", "known_error": "In our tests against measurements, in r²SCAN, electronic permittivities of main-group and closed-shell compounds were typically 4% too high (65 crystals), and static ones under 20 were 4% off (85, mostly measured at room temperature)."}, "notes": ["The indices and the reflectance, at normal incidence, hold well below the gap and above the vibrations, and the polarisability is by Clausius and Mossotti's relation. A single permittivity is a mean over directions, and the single index and the reflectance follow from the mean electronic permittivity. The principal indices are listed lowest first, and the birefringence is their spread.", "Tensors have x along a and y in the plane of a and b, and a Born tensor is that of the atom at its site's listed position, with a row for each direction of the field. An element's sites are numbered in the structure's order.", "The listed frequencies are harmonic, at Γ and transverse, with each degenerate set given once. Stability away from Γ wasn't calculated.", "The remaining notes are on the crystal's structure and ground state.", "The gap of a halide in r²SCAN is typically 25 to 35% too narrow, by our tests."], "caution": "The crystal's structure or ground state is in some doubt; see the notes after the results.", "values": {"static_permittivity": 9.02, "electronic_permittivity": 2.18, "ionic_permittivity": 6.84, "refractive_index": 1.48, "principal_refractive_indices": [1.466, 1.477, 1.485], "birefringence": 0.019, "reflectance_below_the_gap": 0.037, "electronic_polarisability_Å3_per_formula_unit": 8.2, "static_permittivity_tensor": [[7.11, 0, 2.2], [0, 6.51, 0], [2.2, 0, 13.4]], "electronic_permittivity_tensor": [[2.16, 0, 0.02], [0, 2.2, 0], [0.02, 0, 2.16]], "born_charges_e": [{"site": "Ca", "mean": 2.38, "tensor": [[2.11, 0, -0.1], [0, 2.5, 0], [0, 0, 2.54]]}, {"site": "Zn", "mean": 2.19, "tensor": [[2.27, 0, 0.1], [0, 2.21, 0], [0.06, 0, 2.09]]}, {"site": "F1", "mean": -1.13, "tensor": [[-1.39, 0, 0.11], [0, -0.67, 0], [0.15, 0, -1.31]]}, {"site": "F2", "mean": -1.13, "tensor": [[-0.99, 0, 0.09], [0, -1.57, 0], [0.11, 0, -0.84]]}, {"site": "F3", "mean": -1.12, "tensor": [[-0.94, 0, -0.26], [0, -1.22, 0], [-0.31, 0, -1.21]]}], "infrared_active_frequencies_cm-1": [77, 130, 157, 164, 204, 228, 279, 287, 338, 379, 414, 432], "permittivity_that_each_adds": [3.04, 0.03, 0.51, 0.49, 0.94, 0.04, 0.72, 0.02, 0.5, 0.3, 0.08, 0.19], "other_optical_frequencies_cm-1": [106, 112, 138, 149, 211, 230, 256, 259, 333, 433, 476, 491], "highest_polar_longitudinal_frequency_cm-1": 523}, "structure": {"cell": {"a": 10.235, "b": 3.87, "c": 7.086, "beta": 119.73}, "sites": [["Ca", "2a", 0, 0, 0], ["Zn", "4i", 0.1737, 0, 0.6054], ["F", "4i", 0.0161, 0, 0.693], ["F", "4i", 0.2829, 0, 0.4074], ["F", "4i", 0.3526, 0, 0.8966]], "relaxed_in": "r²SCAN", "starting_structure": "a calculated one from the Alexandria database"}, "ground_state": {"method": "r²SCAN", "program": "dft", "energy_above_hull_meV_per_atom": 37, "magnetic_order": "none"}, "notes_on_the_results": {"notes": ["Of the 6.84 that the ions add to the mean permittivity, 3.04 comes from the vibration at 77 cm⁻¹ (kinetic energy 58% F and 35% Ca), 0.94 from that at 204 cm⁻¹ (77% F and 21% Zn) and 0.72 from that at 279 cm⁻¹ (66% F and 31% Ca). The polar vibrations' mean frequency, weighted by what each adds and taken over inverse squares, is 107 cm⁻¹.", "The lowest optical vibration's kinetic energy is 58% F and 35% Ca, and the highest one's 92% F.", "The structure's symmetry forbids piezoelectricity.", "The remaining notes are on the crystal's structure and ground state.", "Another structure of this formula, one from Alexandria in space group P-31m, lies 20 meV per atom below the crystal."]}, "run_times": {"this_property": ["r²SCAN DFPT Γ-point phonons, permittivity and Born charges with their ground state (9 atoms, 100 k-points, further k-points of its own for the field's response): 15 s on 16 vCPUs (Intel Xeon)."]}}